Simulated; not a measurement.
{"series": "Crystals in P6_3/mmc with 2 Te and 2 X in the primitive cell: Hall coefficients", "what_changes": "the element X, and at times its site or the structure's type", "about": "These values are gathered from the members' own records, and the series may have further members that aren't given here. A pair of members is compared in the methods that have both. The methods disagree on it if two put it in opposite orders, each by more than any stated margin, and it's otherwise too close to tell if one is within that margin. Signs are counted likewise. A percentage is null where the mean size is within the margin. Agreement between methods doesn't show that they're right.", "quantities": [{"quantity": "the mean weak-field Hall coefficient at 295 K, for equal mean free paths, in 1e-10 m³/C", "methods_and_checks": ["Plane-wave PAW DFT, on perfect crystals at zero pressure, some of which may really be disordered, or stable only at another pressure or temperature. The main method is r²SCAN. Every method takes the main one's 0 K lattice. The transport is semiclassical, and the scattering isn't calculated: all states are assumed to have equal paths. The mean is a third of the Hall tensor's trace, and is negative for electrons. Our Hall coefficients missed their lab check, which was fixed beforehand for equal paths. In 15 nonmagnetic compounds at room temperature, two of them silicides and none an aluminide, the main method's differed from the measured ones by a median 59%, with one sign wrong, and 5 of 14 elements' signs were wrong too. For equal times the compounds' differed by 57%, with no sign wrong. With the phonons' own scattering they differed by 39%, with no sign wrong, in the 14 that gave a value. Most of the measurements are of films or were read off figures, and three doubtful ones were left out. Other studies of three of our worst misses, which we looked for only afterwards, differ from those used by up to tenfold and lie nearer to ours, so these figures may overstate our errors up to twofold."], "members": [{"member": "ScTe (P6_3/mmc)", "note": "Dispersion may matter to its structure, and was left out, so any weakly bound layers or chains may lie too far apart. In HSE06 the program warned of a possible lower state, with a gap or unpaired spins, though true metals can get that warning too. None was searched for. In r²SCAN its ρλ differs 2.2-fold between directions, so a polycrystal's Hall coefficient can lie far from this mean.", "r²SCAN": 1.88, "PBEsol": 1.52, "LAK": 1.77, "HSE06": 2.4, "r²SCAN with spin–orbit coupling": 1.83}, {"member": "RhTe (P6_3/mmc)", "note": "In HSE06 the program warned of a possible lower state, with a gap or unpaired spins, though true metals can get that warning too. None was searched for. The mean Hall coefficient's sign depends on the scattering: r²SCAN's for equal paths is the opposite of that for the phonons' own scattering in PBEsol, and so may be wrong.", "r²SCAN": -0.559, "PBEsol": -0.405, "LAK": -0.638, "HSE06": 0.038, "r²SCAN with spin–orbit coupling": -0.149}, {"member": "PdTe (P6_3/mmc)", "note": "The mean Hall coefficient's sign depends on the scattering: r²SCAN's for equal paths is the opposite of that for equal times and the phonons' own scattering in r²SCAN, PBEsol and RPBE, and so may be wrong. In r²SCAN its bands' parts of the mean Hall coefficient for equal paths nearly cancel, so unequal scattering could change even its sign.", "r²SCAN": -1.21, "PBEsol": -0.75, "LAK": -1.44, "HSE06": -1.37, "r²SCAN with spin–orbit coupling": -1.64}], "agreement": {"margin": 0.05, "all methods": {"on_each_member's_sign": {"agree": 2, "disagree": 0, "too_close_to_tell": 1}, "on_each_pair's_order": {"agree": 3, "disagree": 0}}, "PBEsol against r²SCAN": {"on_each_member's_sign": {"agree": 3, "disagree": 0}, "on_each_pair's_order": {"agree": 3, "disagree": 0}, "mean_difference": 0.0847, "mean_absolute_difference_as_percent_of_the_mean_size": 26.7, "mean_absolute_difference_in_changes_between_members_as_percent_of_their_mean_size": 26.5}, "LAK against r²SCAN": {"on_each_member's_sign": {"agree": 3, "disagree": 0}, "on_each_pair's_order": {"agree": 3, "disagree": 0}, "mean_difference": -0.14, "mean_absolute_difference_as_percent_of_the_mean_size": 11.5, "mean_absolute_difference_in_changes_between_members_as_percent_of_their_mean_size": 4.9}, "HSE06 against r²SCAN": {"on_each_member's_sign": {"agree": 2, "disagree": 0, "too_close_to_tell": 1}, "on_each_pair's_order": {"agree": 3, "disagree": 0}, "mean_difference": 0.319, "mean_absolute_difference_as_percent_of_the_mean_size": 35.0, "mean_absolute_difference_in_changes_between_members_as_percent_of_their_mean_size": 24.5}, "r²SCAN with spin–orbit coupling against r²SCAN": {"on_each_member's_sign": {"agree": 3, "disagree": 0}, "on_each_pair's_order": {"agree": 3, "disagree": 0}, "mean_difference": -0.0233, "mean_absolute_difference_as_percent_of_the_mean_size": 24.4, "mean_absolute_difference_in_changes_between_members_as_percent_of_their_mean_size": 27.2}}}, {"quantity": "the mean weak-field Hall coefficient at 295 K, for equal relaxation times, in 1e-10 m³/C", "methods_and_checks": ["Plane-wave PAW DFT, on perfect crystals at zero pressure, some of which may really be disordered, or stable only at another pressure or temperature. The main method is r²SCAN. Every method takes the main one's 0 K lattice. The transport is semiclassical, and the scattering isn't calculated: all states are assumed to have equal times. The mean is a third of the Hall tensor's trace, and is negative for electrons. Our Hall coefficients missed their lab check, which was fixed beforehand for equal paths. In 15 nonmagnetic compounds at room temperature, two of them silicides and none an aluminide, the main method's differed from the measured ones by a median 59%, with one sign wrong, and 5 of 14 elements' signs were wrong too. For equal times the compounds' differed by 57%, with no sign wrong. With the phonons' own scattering they differed by 39%, with no sign wrong, in the 14 that gave a value. Most of the measurements are of films or were read off figures, and three doubtful ones were left out. Other studies of three of our worst misses, which we looked for only afterwards, differ from those used by up to tenfold and lie nearer to ours, so these figures may overstate our errors up to twofold."], "members": [{"member": "ScTe (P6_3/mmc)", "note": "Dispersion may matter to its structure, and was left out, so any weakly bound layers or chains may lie too far apart. In HSE06 the program warned of a possible lower state, with a gap or unpaired spins, though true metals can get that warning too. None was searched for. In r²SCAN its ρλ differs 2.2-fold between directions, so a polycrystal's Hall coefficient can lie far from this mean.", "r²SCAN": 1.97, "PBEsol": 1.88, "LAK": 1.86, "HSE06": 1.88, "r²SCAN with spin–orbit coupling": 1.95}, {"member": "RhTe (P6_3/mmc)", "note": "In HSE06 the program warned of a possible lower state, with a gap or unpaired spins, though true metals can get that warning too. None was searched for. The mean Hall coefficient's sign depends on the scattering: r²SCAN's for equal paths is the opposite of that for the phonons' own scattering in PBEsol, and so may be wrong.", "r²SCAN": 0.027, "PBEsol": 0.067, "LAK": -0.029, "HSE06": 0.147, "r²SCAN with spin–orbit coupling": 0.199}, {"member": "PdTe (P6_3/mmc)", "note": "The mean Hall coefficient's sign depends on the scattering: r²SCAN's for equal paths is the opposite of that for equal times and the phonons' own scattering in r²SCAN, PBEsol and RPBE, and so may be wrong. In r²SCAN its bands' parts of the mean Hall coefficient for equal paths nearly cancel, so unequal scattering could change even its sign.", "r²SCAN": 0.835, "PBEsol": 0.881, "LAK": 0.791, "HSE06": 0.791, "r²SCAN with spin–orbit coupling": 0.836}], "agreement": {"margin": 0.05, "all methods": {"on_each_member's_sign": {"agree": 2, "disagree": 0, "too_close_to_tell": 1}, "on_each_pair's_order": {"agree": 3, "disagree": 0}}, "PBEsol against r²SCAN": {"on_each_member's_sign": {"agree": 2, "disagree": 0, "too_close_to_tell": 1}, "on_each_pair's_order": {"agree": 3, "disagree": 0}, "mean_difference": -0.00133, "mean_absolute_difference_as_percent_of_the_mean_size": 6.2, "mean_absolute_difference_in_changes_between_members_as_percent_of_their_mean_size": 7.0}, "LAK against r²SCAN": {"on_each_member's_sign": {"agree": 2, "disagree": 0, "too_close_to_tell": 1}, "on_each_pair's_order": {"agree": 3, "disagree": 0}, "mean_difference": -0.07, "mean_absolute_difference_as_percent_of_the_mean_size": 7.4, "mean_absolute_difference_in_changes_between_members_as_percent_of_their_mean_size": 3.4}, "HSE06 against r²SCAN": {"on_each_member's_sign": {"agree": 2, "disagree": 0, "too_close_to_tell": 1}, "on_each_pair's_order": {"agree": 3, "disagree": 0}, "mean_difference": -0.00467, "mean_absolute_difference_as_percent_of_the_mean_size": 9.0, "mean_absolute_difference_in_changes_between_members_as_percent_of_their_mean_size": 10.8}, "r²SCAN with spin–orbit coupling against r²SCAN": {"on_each_member's_sign": {"agree": 2, "disagree": 0, "too_close_to_tell": 1}, "on_each_pair's_order": {"agree": 3, "disagree": 0}, "mean_difference": 0.051, "mean_absolute_difference_as_percent_of_the_mean_size": 6.8, "mean_absolute_difference_in_changes_between_members_as_percent_of_their_mean_size": 9.9}}}, {"quantity": "the mean weak-field Hall coefficient at 295 K, for the phonons' own scattering, in 1e-10 m³/C", "methods_and_checks": ["Plane-wave PAW DFT, on perfect crystals at zero pressure, some of which may really be disordered, or stable only at another pressure or temperature. The main method is r²SCAN. The linearised Boltzmann equation was solved at 295 K, at each functional's own 0 K lattice and without spin–orbit coupling, with harmonic phonons and their couplings from density-functional perturbation theory. It leaves out thermal expansion, anharmonicity, defects and all other scattering. The mean is a third of the Hall tensor's trace, and is negative for electrons. Our Hall coefficients missed their lab check, which was fixed beforehand for equal paths. In 15 nonmagnetic compounds at room temperature, two of them silicides and none an aluminide, the main method's differed from the measured ones by a median 59%, with one sign wrong, and 5 of 14 elements' signs were wrong too. For equal times the compounds' differed by 57%, with no sign wrong. With the phonons' own scattering they differed by 39%, with no sign wrong, in the 14 that gave a value. Most of the measurements are of films or were read off figures, and three doubtful ones were left out. Other studies of three of our worst misses, which we looked for only afterwards, differ from those used by up to tenfold and lie nearer to ours, so these figures may overstate our errors up to twofold."], "members": [{"member": "ScTe (P6_3/mmc)", "note": "Dispersion may matter to its structure, and was left out, so any weakly bound layers or chains may lie too far apart. In HSE06 the program warned of a possible lower state, with a gap or unpaired spins, though true metals can get that warning too. None was searched for. In r²SCAN its ρλ differs 2.2-fold between directions, so a polycrystal's Hall coefficient can lie far from this mean.", "r²SCAN": 0.997, "PBEsol": 1.65, "RPBE": 1.35}, {"member": "RhTe (P6_3/mmc)", "note": "In HSE06 the program warned of a possible lower state, with a gap or unpaired spins, though true metals can get that warning too. None was searched for.", "r²SCAN": 0.03, "PBEsol": 0.197, "RPBE": -0.049}, {"member": "PdTe (P6_3/mmc)", "note": "In r²SCAN, PBEsol and RPBE the resistivity hadn't converged with the scattering's mesh.", "r²SCAN": 0.305, "PBEsol": 0.193, "RPBE": 0.424}], "agreement": {"margin": 0.05, "all methods": {"on_each_member's_sign": {"agree": 2, "disagree": 0, "too_close_to_tell": 1}, "on_each_pair's_order": {"agree": 2, "disagree": 0, "too_close_to_tell": 1}}, "PBEsol against r²SCAN": {"on_each_member's_sign": {"agree": 2, "disagree": 0, "too_close_to_tell": 1}, "on_each_pair's_order": {"agree": 2, "disagree": 0, "too_close_to_tell": 1}, "mean_difference": 0.236, "mean_absolute_difference_as_percent_of_the_mean_size": 70.0, "mean_absolute_difference_in_changes_between_members_as_percent_of_their_mean_size": 79.1}, "RPBE against r²SCAN": {"on_each_member's_sign": {"agree": 2, "disagree": 0, "too_close_to_tell": 1}, "on_each_pair's_order": {"agree": 3, "disagree": 0}, "mean_difference": 0.131, "mean_absolute_difference_as_percent_of_the_mean_size": 41.4, "mean_absolute_difference_in_changes_between_members_as_percent_of_their_mean_size": 44.7}}}, {"quantity": "the transverse magnetoresistance at 295 K, in 10 T and for a path of 10 nm, in %", "methods_and_checks": ["Plane-wave PAW DFT, on perfect crystals at zero pressure, some of which may really be disordered, or stable only at another pressure or temperature. The main method is r²SCAN. Every method takes the main one's 0 K lattice. The transport is semiclassical, and the scattering isn't calculated: all states are assumed to have equal paths. It's a mean over three axes at right angles, and has no lab check."], "members": [{"member": "ScTe (P6_3/mmc)", "note": "Dispersion may matter to its structure, and was left out, so any weakly bound layers or chains may lie too far apart. In HSE06 the program warned of a possible lower state, with a gap or unpaired spins, though true metals can get that warning too. None was searched for.", "r²SCAN": 0.69, "PBEsol": 0.71, "LAK": 0.69, "HSE06": 0.55, "r²SCAN with spin–orbit coupling": 1.5}, {"member": "RhTe (P6_3/mmc)", "note": "In HSE06 the program warned of a possible lower state, with a gap or unpaired spins, though true metals can get that warning too. None was searched for.", "r²SCAN": 1.6, "PBEsol": 1.7, "LAK": 1.5, "HSE06": 1.5, "r²SCAN with spin–orbit coupling": 1.6}, {"member": "PdTe (P6_3/mmc)", "r²SCAN": 2.6, "PBEsol": 2.5, "LAK": 2.6, "HSE06": 2.6, "r²SCAN with spin–orbit coupling": 2.2}], "agreement": {"margin": 0.01, "all methods": {"on_each_member's_sign": {"agree": 3, "disagree": 0}, "on_each_pair's_order": {"agree": 3, "disagree": 0}}, "PBEsol against r²SCAN": {"on_each_member's_sign": {"agree": 3, "disagree": 0}, "on_each_pair's_order": {"agree": 3, "disagree": 0}, "mean_difference": 0.00667, "mean_absolute_difference_as_percent_of_the_mean_size": 4.5, "mean_absolute_difference_in_changes_between_members_as_percent_of_their_mean_size": 10.5}, "LAK against r²SCAN": {"on_each_member's_sign": {"agree": 3, "disagree": 0}, "on_each_pair's_order": {"agree": 3, "disagree": 0}, "mean_difference": -0.0333, "mean_absolute_difference_as_percent_of_the_mean_size": 2.0, "mean_absolute_difference_in_changes_between_members_as_percent_of_their_mean_size": 5.2}, "HSE06 against r²SCAN": {"on_each_member's_sign": {"agree": 3, "disagree": 0}, "on_each_pair's_order": {"agree": 3, "disagree": 0}, "mean_difference": -0.08, "mean_absolute_difference_as_percent_of_the_mean_size": 4.9, "mean_absolute_difference_in_changes_between_members_as_percent_of_their_mean_size": 7.3}, "r²SCAN with spin–orbit coupling against r²SCAN": {"on_each_member's_sign": {"agree": 3, "disagree": 0}, "on_each_pair's_order": {"agree": 3, "disagree": 0}, "mean_difference": 0.137, "mean_absolute_difference_as_percent_of_the_mean_size": 24.7, "mean_absolute_difference_in_changes_between_members_as_percent_of_their_mean_size": 63.4}}}]}